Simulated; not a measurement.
{"formula": "CaPtIn4", "space_group": "Cmcm", "property": "plasma frequency and Fermi velocity", "method": {"name": "r²SCAN", "program": "Our DFT code and BoltzTraP2 26.3.1", "known_error": "In our tests on 28 metals, its plasma frequencies missed the measured ones by 13% in the median and were mostly too high, most of all in the magnets Fe and FeSn, at 1.7 and 2.6 times the measured."}, "notes": ["BoltzTraP2 interpolated the bands from 914 irreducible k-points. The sums over the Fermi surface are at 300 K, without spin–orbit coupling. The plasma frequency is Drude's, unscreened. All electrons are taken to have one mean free path λ, which isn't calculated. Correlations that make electrons heavier are left out."], "structure": {"cell": {"a": 4.473, "b": 16.647, "c": 7.608}, "sites": [["Ca", "4c", 0, 0.3698, 0.25], ["Pt", "4c", 0, 0.7265, 0.25], ["In", "4a", 0, 0, 0], ["In", "4c", 0, 0.564, 0.25], ["In", "8f", 0, 0.1825, 0.0485]], "relaxed_in": "r²SCAN", "starting_structure": "a calculated one from the Alexandria database"}, "values": {"plasma_frequency_eV": 5.08, "rms_fermi_velocity_1e5_m_per_s": 8.71, "resistivity_times_mean_free_path_1e-16_ohm_m2": 17.3, "lowest_plasma_frequency_eV": 4.14, "highest_plasma_frequency_eV": 5.83, "resistivity_times_mean_free_path_along_best_axis_1e-16_ohm_m2": 13.8, "resistivity_times_mean_free_path_along_worst_axis_1e-16_ohm_m2": 23.3}, "ground_state": {"method": "r²SCAN", "program": "our DFT code", "energy_above_hull_meV_per_atom": 7, "magnetic_order": "none"}, "repeats": [{"of": "a sum over the Fermi surface", "report": ["Fermi surface at 300 K, on the structure that our DFT code relaxed, by BoltzTraP2 on VASP's bands in r²SCAN without spin–orbit coupling.", "The plasma frequency is 5.83 eV along a, 5.13 along c and 4.15 along b, with a root mean square of 5.08. The root-mean-square velocity is 8.71 × 10⁵ m/s. On its own k-mesh and at 300 K, this sum has 0.31 states per eV and atom at the Fermi level.", "With one mean free path for all electrons, the resistivity times that path is 13.8 × 10⁻¹⁶ Ω m² along a, 17.3 along c and 23.3 along b, with a harmonic mean of 17.3.", "Each run chooses its own uniform k-mesh, which here has 6,048 points, so part of any difference from another run may be the mesh's."], "run_times": {"this_calculation": ["BoltzTraP2, band interpolation and Boltzmann transport, 4 runs (12 atoms, 6 bands): from 5 s (64 irreducible k-points) to 12 s (352 irreducible k-points) on 4 vCPUs, summing to 34 s."]}}], "notes_on_the_results": {"notes": ["The plasma frequency is 5.83 eV along a, 5.13 along c and 4.14 along b, with a root mean square of 5.08. On their own k-mesh, these sums have 0.31 states per eV and atom at the Fermi level.", "The resistivity times λ is 13.8 × 10⁻¹⁶ Ω m² along a, 17.3 along c and 23.3 along b, with a harmonic mean of 17.3."]}, "run_times": {"this_property": ["Our DFT code, r²SCAN single point with band energies, 7 runs (12 atoms, 162 k-points): from 13 s (bands at 64 k-points) to 37 s (bands at 914 k-points) on 16 vCPUs (AMD EPYC), summing to 2.6 min.", "BoltzTraP2, band interpolation and Boltzmann transport, 4 runs (12 atoms): from 9 s (7 bands, 352 irreducible k-points) to 16 s (7 bands, 914 irreducible k-points) on 4 vCPUs (AMD EPYC), summing to 48 s.", "Together these used 46 vCPU-minutes."]}}